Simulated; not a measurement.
{"material": "amorphous Hf₉₄Y₆ oxide", "nominal_atomic_percent": {"Hf": 31.65, "O": 66.33, "Y": 2.02}, "how_its_cells_were_made": "The learned potential PET-MAD-S 1.6 cooled 6 melts of about 101 atoms (starting temperature 4400 to 4500 K) at 96 to 300 K/ps, with its pressure corrected to DFT's, to 45% of their starting temperature, and then to 300 K in a few ps. VASP, in r²SCAN+rVV10 without spin, then relaxed each glass's atoms and volume at 0 K. Springs kept the hot anions from pairing. So fast a quench leaves more disorder than a real glass has, and the composition may really crystallise or unmix.", "cell": "Number 5 of 6. One cell's values scatter about the glass's.", "atoms_in_the_cell": {"Hf": 32, "O": 67, "Y": 2}, "structure": {"method": "A learned potential's quench, last relaxed in r²SCAN+rVV10 by our DFT code.", "cubic_cell_side_angstrom": 10.707, "positions_angstrom": {"Hf": [[2.59, 7.9, 8.84], [3.65, 10.7, 0.13], [9.91, 4.98, 0.38], [7.8, 5.03, 3.13], [0.81, 3.5, 3.0], [9.72, 1.3, 0.31], [1.07, 0.12, 2.61], [5.65, 10.62, 4.55], [8.21, 0.46, 7.97], [8.47, 1.98, 4.11], [10.7, 6.73, 3.31], [5.35, 7.59, 4.84], [7.91, 8.5, 6.76], [4.64, 10.07, 7.5], [8.2, 3.8, 8.43], [6.72, 2.07, 1.28], [8.37, 8.9, 3.04], [10.56, 6.29, 8.05], [5.92, 2.94, 6.08], [1.31, 0.88, 8.51], [2.42, 5.28, 0.62], [3.79, 8.06, 1.99], [2.56, 1.12, 5.53], [4.4, 5.01, 3.51], [0.09, 3.14, 6.59], [2.49, 3.95, 8.31], [0.67, 8.32, 0.6], [4.99, 2.38, 9.27], [5.71, 5.07, 0.41], [5.22, 5.93, 7.74], [2.19, 6.29, 5.59], [3.93, 2.09, 2.68]], "O": [[2.63, 7.35, 0.04], [8.68, 6.85, 3.69], [7.54, 8.69, 1.39], [3.86, 4.23, 10.25], [2.56, 1.07, 1.52], [1.4, 6.6, 1.89], [9.63, 7.52, 6.75], [10.07, 0.57, 9.14], [1.6, 7.54, 7.12], [8.95, 5.73, 9.34], [1.99, 2.07, 3.77], [8.14, 2.94, 2.36], [7.38, 3.76, 4.7], [4.5, 9.21, 5.64], [3.5, 6.91, 3.84], [5.16, 8.88, 3.22], [6.12, 6.07, 3.64], [4.67, 9.16, 0.61], [6.08, 6.29, 9.57], [4.44, 8.23, 8.23], [9.02, 2.27, 7.32], [9.53, 4.67, 7.19], [7.11, 8.9, 4.76], [1.21, 5.05, 6.98], [1.0, 5.34, 9.71], [1.18, 5.12, 4.29], [7.84, 0.85, 0.18], [6.58, 10.16, 7.08], [10.2, 2.85, 4.63], [4.51, 3.68, 7.72], [7.58, 5.49, 1.11], [5.92, 1.16, 2.87], [3.81, 0.5, 3.93], [0.03, 10.29, 0.8], [2.27, 2.92, 6.46], [6.38, 7.18, 6.62], [0.63, 1.05, 6.63], [9.22, 3.22, 10.27], [4.56, 3.26, 4.53], [3.27, 5.94, 8.35], [1.28, 10.41, 4.53], [10.4, 8.72, 2.74], [0.89, 3.96, 1.0], [5.6, 3.83, 2.16], [8.1, 9.05, 8.72], [6.51, 3.4, 10.26], [0.99, 7.64, 4.76], [4.29, 5.83, 5.78], [4.93, 0.34, 9.25], [6.7, 2.05, 8.08], [9.85, 4.86, 2.56], [4.6, 1.14, 6.26], [4.76, 1.76, 0.65], [6.73, 4.56, 7.28], [2.22, 9.27, 1.83], [9.82, 7.03, 0.77], [8.58, 0.16, 3.32], [2.2, 9.92, 9.68], [10.58, 1.78, 2.15], [2.52, 10.35, 7.17], [2.92, 4.03, 2.41], [4.31, 6.08, 1.52], [6.99, 1.34, 5.34], [9.11, 10.19, 6.47], [0.41, 7.96, 9.32], [0.73, 2.86, 8.56], [2.95, 1.95, 9.17]], "Y": [[0.46, 9.31, 6.16], [7.87, 7.6, 10.34]]}}, "density": {"method": "The volume that VASP's r²SCAN+rVV10 gave after the learned potential's quench.", "known_error": "It was 4% from the measured density (root mean square) in 45 oxide glasses and dense films.", "g_per_cm3": 9.42}, "thermal_conductivity": {"method": "Calculated by the harmonic theory of Allen and Feldman, in r²SCAN+rVV10 without spin, by our plane-wave PAW DFT code. That relaxed the cell's atoms again at its volume, to 0.003 eV/Å, and found its force constants by perturbation theory, at 500 eV and Γ. They were interpolated to 4×4×4 wavevectors, with the long-ranged forces of the Born charges. A mode's diffusivity sums its couplings to the others by the heat flux, and we gave that sum's delta function a Gaussian's standard deviation of 1.1 meV, which is four spacings of the lower half of the modes. The modes have Bose–Einstein statistics, and the structure is frozen at every temperature. Anharmonicity, the long free paths of sound waves, any electrons' heat and a film's interfaces are left out.", "known_error": "It usually reads low, and it failed its check on films. For about 55 bulk oxide glasses at room temperature, it gave a median 0.8 of the measured value, and 0.65 to 1.1 for eight in ten. About a quarter of those were measured as diffusivities, which we multiplied by our own heat capacities. For 19 oxide and nitride films the median was 0.8 too, but that range was 0.5 to 1.6, and it predicted the changes between one laboratory's films no better than assuming none. In–Zn and In–Ga–Zn oxides read 0.45 to 0.75, and no oxide of Hf or Zr could be checked. Other temperatures are nearly unchecked, and the cold values can be much lower still, as Si₃N₄'s was at 100 K.", "at_300_k_w_per_m_k": 0.838, "along_x_y_and_z_at_300_k_w_per_m_k": [0.824, 0.855, 0.833], "by_temperature_w_per_m_k": {"100 K": 0.411, "150 K": 0.566, "200 K": 0.686, "250 K": 0.774, "300 K": 0.838, "400 K": 0.917, "500 K": 0.961, "600 K": 0.988}}, "dielectric_response": {"method": "Perturbation theory in r²SCAN+rVV10 by our DFT code, on a shifted 2×2×2 mesh, with the ions' part from the harmonic modes at Γ. One soft mode can dominate that part in a cell.", "known_error": "These weren't themselves checked against measurements. In 356 oxide cells both constants were a median 2% above those of a method in VASP, whose static constant erred by about 25% against measured oxides. That one was 1.6 to 1.8 times too high for five of nine films with much La or Zr, and only 0.4 to 0.6 of the four highest measured constants, those of Nb₂O₅, SrTa₂O₆, LaLuO₃ and a bismuth borate.", "electronic_dielectric_constant": 4.42, "static_dielectric_constant": 20.9, "mean_born_charges_e": {"Hf": 4.95, "O": -2.48, "Y": 4.08}}, "notes_on_the_results": {"remarks": ["3 of the 6 melts showed Bragg peaks at first, and ended amorphous only when cooled again, faster."]}, "run_times": ["r²SCAN+rVV10 relaxation, perturbation theory with a field and Allen–Feldman sums in our DFT code (101 atoms): 825 s on 16 vCPUs (AMD EPYC)."]}